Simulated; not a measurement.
{"formula": "Hf3FeRu4", "space_group": "P4/mmm", "property": "magnetocrystalline anisotropy and orbital moments", "method": {"name": "r²SCAN with spin–orbit coupling, in the projected form, by second variation, summed by tetrahedra", "program": "dft", "known_error": "On 20 ferromagnetic metals in our tests, given their measured structures and orders, it had the measured easy direction for 16 and the anisotropy constant within a factor of two for 10, but another order can reverse its sign. r²SCAN has no unique form for spins that can tilt. On 60 random magnets with small cells, in the DFT code but with smearing, older PAW data and coarser k-meshes, the spin–orbit part in its multicollinear form, which we trust less, differed from the projected form's by a median of 21%, and had the other sign for 6. In the projected form, second variation came within 10% of self-consistent runs for 56 of the 58 of those that had both."}, "notes": ["These values belong to the calculated collinear order, which may well not be the real one, and another order would have others.", "With so heavy an element, second variation can be a third off a self-consistent result.", "The anisotropy is for 0 K, and includes the dipolar energy. We haven't tested the orbital moments against measurements.", "An element's sites are numbered as they come in the structure.", "The remaining notes are on the crystal's structure and ground state.", "r²SCAN puts the magnetic metals Cr, Fe and Co too low in energy beside many of their compounds, so one that has been made can seem unstable, most of all where that element is among its competing phases.", "r²SCAN can give a metal moments that are too large, or that the real one lacks, and can choose the wrong order."], "caution": "The crystal's structure or ground state is in some doubt; see the notes after the results.", "structure": {"cell": {"a": 3.193, "c": 12.546}, "sites": [["Hf", "1a", 0, 0, 0], ["Hf", "2g", 0, 0, 0.2612], ["Fe", "1b", 0, 0, 0.5], ["Ru", "2h", 0.5, 0.5, 0.1286], ["Ru", "2h", 0.5, 0.5, 0.3861]], "relaxed_in": "r²SCAN", "starting_structure": "a calculated one from the Alexandria database"}, "values": {"anisotropy_constant_MJ_per_m3": -0.63, "anisotropy_energy_meV_per_magnetic_atom": -0.51, "easy_plane_at_right_angles_to": "c", "direction_is_clear_of_the_k_point_error": true, "field_that_turns_it_out_of_the_plane_T": 3.9, "spin_magnetisation_T": 0.41, "orbital_moments_μB": {"spins along c": {"Hf1": -0.003, "Hf2": -0.002, "Fe": 0.065, "Ru1": 0.003, "Ru2": 0.02}, "spins along a": {"Hf1": -0.001, "Hf2": -0.005, "Fe": 0.075, "Ru1": 0.003, "Ru2": 0.024}}}, "ground_state": {"method": "r²SCAN", "program": "dft", "energy_above_hull_meV_per_atom": 36, "magnetic_order": "ferromagnetic", "kind_of_order_is_decided_in_this_method": false}, "notes_on_the_results": {"notes": ["Spin–orbit coupling is added to the collinear state by second variation. In r²SCAN the spin moments within atomic spheres are Fe 3.47, Ru2 0.60 μB. The magnetic atoms are taken to be those of Fe.", "The spins lie in the plane at right angles to c. Along c they cost 0.51 meV per magnetic atom more, so K = −0.63 MJ/m³, to within about 0.03 from the k-points and how they are summed.", "In meV per magnetic atom, the energy along a less that along c is made of −0.380 from spin–orbit coupling in second variation with smearing, +0.004 from removing the smearing and −0.129 from the dipolar fields between the atoms (without a sample's shape). Half the change in each element's spin–orbit energy is Hf +0.085, Fe −0.069, Ru −0.382. That splits what two elements cause together equally between them, and would add up to the first part if second order were exact.", "Orbital moments are means over a site's atoms, projected on orthogonalised (Löwdin) atomic orbitals, in second variation, and positive where parallel to the atom's spin.", "As a magnet it has no easy axis, and so no magnetic hardness.", "The dipolar part is summed over the spin density of the run without spin–orbit coupling. It leaves out each atom's field on itself, taking an atom to be all the points that lie nearest to it.", "In its projected form, r²SCAN sees the spin density only along the direction that is being tested, so a tilt of the spins away from that direction has no exchange field.", "The finest k-mesh has 7,776 points. The directions' energies are summed on it by tetrahedra, which have no smearing but converge more slowly with the k-mesh. The density, the spin and orbital moments and the elements' shares have a Gaussian smearing of 0.1 eV. The PAW data and the cutoff, of 561 eV, are the defaults of the DFT code.", "The remaining notes are on the crystal's structure and ground state.", "The magnetic order is undecided, since the lowest states are too close to rank with confidence."]}, "run_times": {"this_property": ["r²SCAN single point (8 atoms, 288 k-points, spin-polarised): 17 s on 4 vCPUs (Intel Xeon).", "NumPy and SciPy, dipolar sum over the spin density: 3 s on 4 vCPUs (Intel Xeon).", "r²SCAN single point with force-theorem magnetic anisotropy, continued from the converged state, 2 runs (8 atoms, 288 k-points, spin-polarised): 2.7 min (2,304-point k-mesh for the non-self-consistent bands) and 6.0 min (7,776-point k-mesh for the non-self-consistent bands) on 4 vCPUs (Intel Xeon).", "Together these used 36 vCPU-minutes."]}}